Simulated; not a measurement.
{"formula": "C4H2P2OCl4", "space_group": "P-42_1m", "property": "relaxed structure and formation energy", "method": {"name": "r²SCAN+rVV10", "program": "dft", "known_error": "On molecular and organic crystals with hydrogen in our tests, none with a Hubbard U, it put 14 formation energies 0.1 eV per atom below their measured enthalpies, and made volumes 5% too small, on average. Its competing phases and elements may have used any of our builds. Put on one zero, their energies agreed within 0.13 meV per atom in nine of ten, but about one magnetic run in fifty ended in another state."}, "notes": ["A learned potential took the relaxation's first steps, and DFT finished it. No distortion of lower symmetry was looked for, except any that an order of spins or orbitals brings, so the crystal may be unstable against one.", "The hull is built from a list of measured and predicted phases of these elements, in the same method. Most of those were relaxed by a learned potential and then loosely by DFT, which in a few left the potential's cell as it was.", "The cohesive energy is relative to free atoms, and not to free molecules.", "An organic compound can lie far above the hull and still keep, since its bonds change only over high barriers.", "A label such as C1 counts that element's sites, in the structure's order.", "The formation energy is relative to graphite, H₂ molecules, black P (measured enthalpies usually start from red P or else from white P, which lies higher), O₂ molecules and Cl₂ molecules.", "Our list of phases has no other structure of this formula, so none was compared.", "In a crystal of molecules, the gap in r²SCAN+rVV10 was typically 35 to 45% narrower than by G₀W₀ in our tests."], "values": {"formation_energy_eV_per_atom": -0.363, "energy_above_hull_meV_per_atom": 291, "cohesive_energy_eV_per_atom": 4.26, "band_gap_eV": 3.48, "gap_is_direct": false, "least_direct_gap_eV": 3.54, "density_g_per_cm3": 1.82, "volume_Å3_per_atom": 18.96, "magnetic_order": "none", "dimensions_of_bonding": 0, "is_polar": false, "nearest_neighbours_Å": {"C–H": 1.08, "C–O": 1.36, "C–P": 1.8, "P–Cl": 2.07}, "neighbours": {"C1": "1 H at 1.08 Å and 2 C at 1.37 and 1.42 Å (C–C–C 106°)", "C2": "1 O at 1.36 Å, 1 C at 1.37 Å (O–C–C 110°) and 1 P at 1.80 Å", "H": "1 C at 1.08 Å", "P": "1 C at 1.80 Å and 2 Cl at 2.07 Å", "O": "2 C at 1.36 Å (107° apart)", "Cl": "1 P at 2.07 Å"}, "lowest_mixture_of_other_formulas": [{"formula": "PCl3", "space_group": "P2_12_12_1", "share_of_atoms": 0.396, "formation_energy_eV_per_atom": -0.875, "structure_is_by_analogy": true}, {"formula": "C", "share_of_atoms": 0.265}, {"formula": "C4H12PCl", "space_group": "P6_3mc", "share_of_atoms": 0.192, "formation_energy_eV_per_atom": -0.318, "structure_is_by_analogy": true}, {"formula": "HPO3", "space_group": "Pbcm", "share_of_atoms": 0.128, "formation_energy_eV_per_atom": -1.918, "structure_is_from": "our own calculations"}, {"formula": "P", "share_of_atoms": 0.018}], "energy_above_that_mixture_meV_per_atom": 291}, "measured": ["Measured at 193 K: a = 9.043 Å and c = 6.239 Å (Reiter et al., Dalton transactions, 2005; COD 7008003). The relaxed volume is 3.4% smaller. In the measured cell, the relaxed fractional coordinates put every atom but H within 0.12 Å of its measured place, and every H within 0.26 Å. A measured place of H is often rough, above all where it was found with X-rays, which hardly see H and put it too near the atom that it is bonded to.", "Measured: volume 19.62 Å³/atom (193 K, diffraction)."], "structure": {"cell": {"a": 8.995, "c": 6.091}, "sites": [["C", "4e", 0.0557, 0.5557, 0.2622], ["C", "4e", 0.0859, 0.5859, 0.0464], ["H", "4e", 0.1073, 0.6073, 0.4026], ["P", "4e", 0.2185, 0.7185, 0.9451], ["O", "2c", 0, 0.5, 0.9125], ["Cl", "8f", 0.0828, 0.8318, 0.7269]], "relaxed_in": "r²SCAN+rVV10", "before_relaxation": {"source": "a measured one from the Crystallography Open Database", "space_group": "P-42_1m", "cell": {"a": 9.043, "c": 6.239}, "sites": [["C", "4e", 0.0534, 0.5534, 0.2439], ["C", "4e", 0.0868, 0.5868, 0.0363], ["H", "4e", 0.0969, 0.5969, 0.3673], ["P", "4e", 0.2172, 0.7172, 0.9329], ["O", "2c", 0, 0.5, 0.9065], ["Cl", "8f", 0.0819, 0.8268, 0.7234]]}}, "notes_on_the_results": {"notes": ["The strongest bonds, judged by their lengths, form separate C₄H₂P₂OCl₄ groups, and the shortest contact between those is H–Cl at 2.83 Å. Between atoms other than H it is Cl–Cl at 3.37 Å.", "No moments survive from a start with parallel spins.", "The band gap is indirect, from Γ to M. The least direct gap lies at a point near k = (0.33, 0.33, 0). Here k is in the reciprocal axes of the conventional cell."]}, "run_times": {"relaxation_and_ground_state": ["r²SCAN+rVV10 single point (26 atoms, 16 k-points, spin-polarised): 28 s on 4 vCPUs (Intel Xeon).", "r²SCAN+rVV10 relaxation, 2 runs (26 atoms): 12 s (72 k-points, 2 steps) and 19 s (16 k-points, 9 steps) on 16 vCPUs.", "r²SCAN+rVV10 single point with band energies, 3 runs (26 atoms, 24 k-points): from 12 s (bands at 12 k-points) to 18 s (bands at 59 k-points) on 16 vCPUs (Intel Xeon), summing to 46 s.", "Together these used 22 vCPU-minutes."]}}